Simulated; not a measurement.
{"material": "Pt(001) on TiO₂(110) (rutile structure)", "family": "metal films on oxides and halides", "design": {"metal": "Pt(001)", "substrate": "TiO2(110)"}, "interface": "Pt(001) on TiO₂(110) (rutile structure)", "metal_structure": "fcc", "model": "A clean film on a clean face, at 0 K. It is strained to a common cell with at least six of its atoms to a layer, and never to a smaller one or a multiple of that, even where the two lattices match, so it usually meets the face at many different sites. The work of adhesion is the work to part them, or twice the metal's surface energy if that is less. The contact angle follows from it by the Young–Dupré equation.", "method": "r²SCAN+rVV10 with PAW, in the DFT code. The film was then moved to slabs of six and of seven layers, relaxed beforehand in the face's smallest cell. The work to part is the mean on those two, and the DFT structure and the distances are on seven layers. The ceramic's surface energy is the mean for slabs of six and of seven layers, which give 0.87 and 0.96 J/m², by r²SCAN+rVV10, with its own PAW datasets and a smooth cutoff centred on 540 eV. Those two had every atom free, 0.05 eV of smearing and a dipole correction. Each material's crystal, the ceramic's surface energy, the metal's and an insulator's band edges were calculated once beforehand, and aren't among this design's timed runs. The crystals and edges are from the DFT code, and a surface energy whose method isn't given above is from the DFT code.", "check_against_measurements": {"summary": "The work of adhesion was compared with published wetting, mostly read at second hand (Harding 1970, Ogino 1973, Li 1992, Gladkikh 2015, and others). Nearly all is of liquid drops, whose works were divided by 0.78, the median ratio of the liquids' measured tensions to the calculated surface energies. On 46 pairs, changes were 0.73 J/m² off, against 0.84 for predicting none, but changes of substrate alone were no better than predicting none, and Fe, Co and Ni on silica came out about 1 J/m² too low. So the least change is supported only for a change of metal. A single contact angle, fitted to all pairs, does better, at 0.60. Pairs that reacted in the laboratory were left out, though some are allowed here, such as Ti on MgO. The angle was not scored, and the height and the barrier are unchecked. Three pairs that were found later, on Y₂O₃ and BaTiO₃, were missed by 0.4 to 0.6 J/m², and leave those figures nearly as they are. Only 16 of the listed crystals were compared, so the rest are unchecked, as are films of Sb, Bi and compounds.", "properties": {"work of adhesion": {"bar": "missed, with an error in a change of 0.73 J/m² where at most 0.45 was allowed, and 73% of signs right where 80% were needed", "least_change_taken_as_resolved": "0.8 J/m²"}}, "failed": {"a work of adhesion's change between two substrates": "an error in a change of 0.68 J/m², against a bar of 0.45 and 0.60 for predicting no change"}}, "warnings": ["There is no Hubbard U, and no spin unless the metal is a magnet, so electrons that pass to the oxide's cations are poorly described."], "caution": "Some of these results are doubtful; see the notes after them.", "work_of_adhesion_J_per_m2": 0.94, "work_to_part_J_per_m2": 0.94, "work_to_part_before_sides_relax_J_per_m2": null, "work_to_part_by_PET_MAD_J_per_m2": null, "given_back_as_sides_relax_J_per_m2": null, "contact_angle_degrees": 128, "metal_surface_energy_J_per_m2": 2.5, "ceramic_surface_energy_mean_of_both_faces_J_per_m2": 0.91, "first_layer_above_highest_ceramic_atom_angstrom": 1.78, "first_layer_to_nearest_ceramic_atom": {"Pt–O": {"least_angstrom": 2.01, "mean_angstrom": 2.6, "film_atoms": 12, "film_atoms_near_the_least": 5, "near_means_within_angstrom": 0.35}, "Pt–Ti": {"least_angstrom": 3.3, "mean_angstrom": 3.43, "film_atoms": 12, "film_atoms_near_the_least": 12, "near_means_within_angstrom": 0.35}}, "in_the_top_angstrom_of_a_cell_of_the_bare_face": "1 O", "area_angstrom2": 95.7, "film_principal_strains": [0.0695, -0.0326], "angle_as_laid_between_film_shortest_in_plane_bond_and_face_shortest_repeat_degrees": 23.7, "k_mesh": [4, 2, 1], "electron_barrier_with_HSE06_edges_eV": null, "ceramic_HSE06_gap_on_its_mesh_eV": 3.39, "barrier_range_over_the_middle_atoms_eV": null, "barrier_definition": "The bulk's HSE06 conduction edge, lined up on the electrostatic potential at the slab's middle atoms, less the slab's r²SCAN+rVV10 Fermi level. The range is the span of those atoms' line-ups. That span is between single sites of a thin, relaxed slab, and isn't the mean's error. In 173 test designs the innermost atoms alone moved the mean by at most about 0.25 eV.", "bulk_HSE06_and_r2SCAN_edges_seconds_on_16_CPUs": 7, "structure_relaxed_by_PET_MAD": {"cell_angstrom": [[-6.482, 0.0, 0.0], [0.0, -14.759, 0.0], [0.0, 0.0, 27.613]], "elements": ["O", "O", "O", "O", "O", "Ti", "Ti", "Ti", "Ti", "Ti", "Ti", "Ti", "Ti", "Ti", "Ti", "O", "O", "O", "O", "O", "O", "O", "O", "O", "O", "O", "O", "O", "O", "O", "O", "O", "O", "O", "O", "Ti", "Ti", "Ti", "Ti", "Ti", "Ti", "Ti", "Ti", "Ti", "Ti", "O", "O", "O", "O", "O", "O", "O", "O", "O", "O", "O", "O", "O", "O", "O", "O", "O", "O", "O", "O", "Ti", "Ti", "Ti", "Ti", "Ti", "Ti", "Ti", "Ti", "Ti", "Ti", "O", "O", "O", "O", "O", "O", "O", "O", "O", "O", "O", "O", "O", "O", "O", "Pt", "Pt", "Pt", "Pt", "Pt", "Pt", "Pt", "Pt", "Pt", "Pt", "Pt", "Pt", "Pt", "Pt", "Pt", "Pt", "Pt", "Pt", "Pt", "Pt", "Pt", "Pt", "Pt", "Pt", "Pt", "Pt", "Pt", "Pt", "Pt", "Pt", "Pt", "Pt", "Pt", "Pt", "Pt", "Pt", "Pt", "Pt", "Pt", "Pt", "Pt", "Pt", "Pt", "Pt", "Pt", "Pt", "Pt", "Pt"], "positions_angstrom": [[-3.239, -11.798, 5.5], [-3.239, -8.846, 5.5], [-3.239, -5.894, 5.5], [-3.239, -2.942, 5.5], [-3.239, -14.75, 5.5], [-6.48, -11.805, 6.844], [-6.48, -8.854, 6.844], [-6.48, -5.902, 6.844], [-6.48, -2.95, 6.844], [-6.48, -14.757, 6.844], [-3.239, -10.316, 6.58], [-3.239, -7.364, 6.58], [-3.239, -4.412, 6.58], [-3.239, -1.46, 6.58], [-3.239, -13.268, 6.58], [-5.279, -10.324, 6.556], [-5.279, -7.372, 6.556], [-5.279, -4.42, 6.556], [-5.279, -1.468, 6.556], [-5.279, -13.275, 6.556], [-1.199, -10.323, 6.554], [-1.199, -7.371, 6.554], [-1.199, -4.42, 6.554], [-1.199, -1.468, 6.554], [-1.199, -13.275, 6.554], [-3.239, -11.806, 8.021], [-3.239, -8.854, 8.021], [-3.239, -5.902, 8.021], [-3.239, -2.95, 8.021], [-3.239, -14.758, 8.021], [-6.482, -11.806, 8.69], [-6.482, -8.854, 8.69], [-6.482, -5.902, 8.69], [-6.482, -2.95, 8.69], [-6.482, -14.758, 8.69], [-3.241, -11.807, 9.963], [-3.241, -8.856, 9.963], [-3.241, -5.904, 9.963], [-3.241, -2.952, 9.963], [-3.241, 0.0, 9.963], [0.0, -10.331, 9.963], [0.0, -7.38, 9.963], [0.0, -4.428, 9.963], [0.0, -1.476, 9.963], [0.0, -13.283, 9.963], [-1.972, -10.331, 9.963], [-1.972, -7.38, 9.963], [-1.972, -4.428, 9.963], [-1.972, -1.476, 9.963], [-1.972, -13.283, 9.963], [-4.509, -10.331, 9.963], [-4.509, -7.38, 9.963], [-4.509, -4.428, 9.963], [-4.509, -1.476, 9.963], [-4.509, -13.283, 9.963], [-6.476, -11.809, 11.27], [-6.481, -8.859, 11.262], [-6.489, -5.899, 11.263], [-6.479, -2.956, 11.266], [-6.477, -14.754, 11.264], [-3.261, -11.821, 11.999], [-3.26, -8.868, 11.959], [-3.23, -5.892, 11.983], [-3.264, -2.974, 11.978], [-3.225, 0.017, 11.975], [-6.487, -11.805, 13.142], [-6.5, -8.853, 13.174], [-6.485, -5.906, 13.142], [-6.498, -2.95, 13.159], [-6.461, -14.761, 13.164], [-3.256, -10.333, 13.24], [-3.257, -7.362, 13.2], [-3.254, -4.423, 13.342], [-3.237, -1.464, 13.158], [-3.226, -13.259, 13.344], [-5.253, -10.342, 13.36], [-5.256, -7.373, 13.283], [-5.255, -4.435, 13.351], [-5.234, -1.477, 13.302], [-5.237, -13.28, 13.355], [-1.244, -10.33, 13.306], [-1.256, -7.382, 13.309], [-1.242, -4.428, 13.345], [-1.234, -1.478, 13.288], [-1.227, -13.284, 13.341], [-3.166, -11.79, 14.569], [-3.283, -8.861, 14.428], [-3.292, -5.931, 14.522], [-3.206, -2.941, 14.486], [-3.217, -14.78, 14.468], [-8.833, -2.662, 16.32], [-6.358, -1.516, 16.238], [-10.352, -0.356, 16.34], [-7.82, -5.179, 16.38], [-11.831, -3.972, 16.384], [-9.235, -8.737, 16.334], [-6.741, -7.624, 16.227], [-10.752, -6.43, 16.307], [-8.386, -11.354, 16.284], [-5.924, -10.14, 16.336], [-7.291, -13.797, 16.346], [-11.316, -12.58, 16.394], [-10.918, -2.125, 18.228], [-8.223, -0.864, 18.211], [-5.511, 0.336, 18.277], [-9.824, -4.562, 18.213], [-7.155, -3.322, 18.265], [-11.413, -8.27, 18.176], [-8.721, -7.006, 18.251], [-6.014, -5.82, 18.262], [-10.373, -10.71, 18.183], [-7.679, -9.478, 18.273], [-9.299, -13.181, 18.202], [-6.634, -11.944, 18.263], [-9.018, -2.721, 20.15], [-6.318, -1.491, 20.15], [-10.098, -0.261, 20.15], [-7.938, -5.18, 20.15], [-11.719, -3.95, 20.15], [-9.558, -8.87, 20.15], [-6.858, -7.64, 20.15], [-10.639, -6.41, 20.15], [-8.478, -11.33, 20.15], [-5.777, -10.1, 20.15], [-7.398, -13.79, 20.15], [-11.179, -12.56, 20.15], [-10.909, -2.106, 22.112], [-8.208, -0.876, 22.112], [-5.507, 0.354, 22.112], [-9.828, -4.565, 22.112], [-7.128, -3.336, 22.112], [-11.449, -8.255, 22.112], [-8.748, -7.025, 22.112], [-6.047, -5.795, 22.112], [-10.369, -10.715, 22.112], [-7.668, -9.485, 22.112], [-9.288, -13.175, 22.112], [-6.588, -11.945, 22.112]]}, "structure_relaxed_by_DFT": {"cell_angstrom": [[-6.482, 0.0, 0.0], [0.0, -14.759, 0.0], [0.0, 0.0, 40.62]], "elements": ["O", "O", "O", "O", "O", "Ti", "Ti", "Ti", "Ti", "Ti", "Ti", "Ti", "Ti", "Ti", "Ti", "O", "O", "O", "O", "O", "O", "O", "O", "O", "O", "O", "O", "O", "O", "O", "O", "O", "O", "O", "O", "Ti", "Ti", "Ti", "Ti", "Ti", "Ti", "Ti", "Ti", "Ti", "Ti", "O", "O", "O", "O", "O", "O", "O", "O", "O", "O", "O", "O", "O", "O", "O", "O", "O", "O", "O", "O", "Ti", "Ti", "Ti", "Ti", "Ti", "Ti", "Ti", "Ti", "Ti", "Ti", "O", "O", "O", "O", "O", "O", "O", "O", "O", "O", "O", "O", "O", "O", "O", "O", "O", "O", "O", "O", "Ti", "Ti", "Ti", "Ti", "Ti", "Ti", "Ti", "Ti", "Ti", "Ti", "O", "O", "O", "O", "O", "O", "O", "O", "O", "O", "O", "O", "O", "O", "O", "O", "O", "O", "O", "O", "Ti", "Ti", "Ti", "Ti", "Ti", "Ti", "Ti", "Ti", "Ti", "Ti", "O", "O", "O", "O", "O", "O", "O", "O", "O", "O", "O", "O", "O", "O", "O", "O", "O", "O", "O", "O", "Ti", "Ti", "Ti", "Ti", "Ti", "Ti", "Ti", "Ti", "Ti", "Ti", "O", "O", "O", "O", "O", "O", "O", "O", "O", "O", "O", "O", "O", "O", "O", "O", "O", "O", "O", "O", "Ti", "Ti", "Ti", "Ti", "Ti", "Ti", "Ti", "Ti", "Ti", "Ti", "O", "O", "O", "O", "O", "O", "O", "O", "O", "O", "O", "O", "O", "O", "O", "Pt", "Pt", "Pt", "Pt", "Pt", "Pt", "Pt", "Pt", "Pt", "Pt", "Pt", "Pt", "Pt", "Pt", "Pt", "Pt", "Pt", "Pt", "Pt", "Pt", "Pt", "Pt", "Pt", "Pt", "Pt", "Pt", "Pt", "Pt", "Pt", "Pt", "Pt", "Pt", "Pt", "Pt", "Pt", "Pt", "Pt", "Pt", "Pt", "Pt", "Pt", "Pt", "Pt", "Pt", "Pt", "Pt", "Pt", "Pt"], "positions_angstrom": [[-3.309, -11.937, 5.504], [-3.309, -8.985, 5.504], [-3.309, -6.033, 5.504], [-3.309, -3.082, 5.504], [-3.309, -0.13, 5.504], [-0.068, -11.938, 6.996], [-0.068, -8.986, 6.996], [-0.068, -6.034, 6.996], [-0.068, -3.082, 6.996], [-0.068, -0.13, 6.996], [-3.308, -10.461, 6.563], [-3.308, -7.509, 6.563], [-3.309, -4.557, 6.563], [-3.309, -1.606, 6.563], [-3.309, 1.346, 6.563], [-5.33, -10.461, 6.661], [-5.33, -7.509, 6.661], [-5.33, -4.558, 6.661], [-5.33, -1.606, 6.661], [-5.33, 1.346, 6.661], [-1.288, -10.461, 6.661], [-1.288, -7.509, 6.661], [-1.288, -4.558, 6.661], [-1.288, -1.606, 6.661], [-1.288, 1.346, 6.661], [-3.309, -11.937, 8.052], [-3.309, -8.985, 8.052], [-3.309, -6.033, 8.052], [-3.309, -3.081, 8.052], [-3.309, -0.13, 8.052], [-0.072, -11.93, 21.817], [-0.072, -8.976, 21.818], [-0.072, -6.03, 21.817], [-0.071, -3.069, 21.818], [-0.073, -0.126, 21.819], [-3.316, -11.929, 23.042], [-3.315, -8.979, 23.129], [-3.307, -6.027, 23.055], [-3.314, -3.074, 23.071], [-3.31, -0.121, 23.124], [-0.074, -10.448, 23.009], [-0.07, -7.507, 23.021], [-0.07, -4.549, 22.996], [-0.071, -1.593, 23.024], [-0.072, 1.348, 23.008], [-2.029, -10.456, 23.073], [-2.029, -7.504, 23.073], [-2.029, -4.545, 23.072], [-2.027, -1.601, 23.08], [-2.028, 1.357, 23.073], [-4.598, -10.457, 23.069], [-4.598, -7.497, 23.076], [-4.596, -4.553, 23.071], [-4.596, -1.594, 23.075], [-4.596, 1.354, 23.071], [-0.069, -11.929, 24.374], [-0.07, -8.981, 24.382], [-0.086, -6.02, 24.376], [-0.059, -3.078, 24.378], [-0.071, -0.117, 24.385], [-3.318, -11.928, 25.031], [-3.322, -8.982, 25.019], [-3.301, -6.026, 25.026], [-3.328, -3.07, 25.028], [-3.304, -0.113, 25.024], [-0.071, -11.927, 26.192], [-0.076, -8.975, 26.228], [-0.091, -6.026, 26.199], [-0.058, -3.072, 26.204], [-0.07, -0.121, 26.229], [-3.313, -10.48, 26.358], [-3.329, -7.476, 26.372], [-3.316, -4.55, 26.322], [-3.301, -1.613, 26.385], [-3.311, 1.382, 26.349], [-5.323, -10.46, 26.437], [-5.324, -7.49, 26.392], [-5.318, -4.557, 26.427], [-5.299, -1.59, 26.422], [-5.307, 1.357, 26.423], [-1.319, -10.452, 26.413], [-1.33, -7.506, 26.422], [-1.313, -4.54, 26.428], [-1.306, -1.606, 26.396], [-1.304, 1.364, 26.432], [-3.303, -11.926, 27.62], [-3.38, -8.997, 27.496], [-3.336, -6.0, 27.562], [-3.303, -3.1, 27.558], [-3.253, -0.091, 27.506], [3.17, -11.932, 18.552], [3.171, -8.981, 18.553], [3.17, -6.026, 18.552], [3.171, -3.079, 18.553], [3.17, -0.123, 18.554], [-0.07, -11.933, 19.796], [-0.07, -8.98, 19.788], [-0.07, -6.029, 19.792], [-0.07, -3.077, 19.792], [-0.07, -0.126, 19.789], [3.17, -10.449, 19.8], [3.17, -7.518, 19.84], [3.17, -4.553, 19.757], [3.171, -1.594, 19.852], [3.171, 1.34, 19.788], [1.189, -10.456, 19.835], [1.188, -7.504, 19.835], [1.189, -4.552, 19.838], [1.188, -1.6, 19.835], [1.189, 1.351, 19.837], [-1.329, -10.456, 19.835], [-1.329, -7.504, 19.834], [-1.33, -4.552, 19.837], [-1.329, -1.601, 19.834], [-1.329, 1.352, 19.835], [3.17, -11.93, 21.1], [3.169, -8.979, 21.093], [3.173, -6.031, 21.101], [3.168, -3.072, 21.101], [3.174, -0.126, 21.096], [6.412, -11.933, 15.314], [6.412, -8.981, 15.314], [6.412, -6.031, 15.314], [6.412, -3.076, 15.314], [6.412, -0.127, 15.314], [3.171, -11.934, 16.507], [3.172, -8.982, 16.512], [3.171, -6.031, 16.505], [3.172, -3.078, 16.508], [3.171, -0.128, 16.512], [6.412, -10.458, 16.596], [6.412, -7.504, 16.595], [6.412, -4.553, 16.596], [6.412, -1.601, 16.595], [6.412, 1.352, 16.597], [4.449, -10.457, 16.575], [4.449, -7.505, 16.576], [4.449, -4.554, 16.574], [4.449, -1.602, 16.577], [4.449, 1.35, 16.575], [1.894, -10.457, 16.575], [1.894, -7.505, 16.576], [1.894, -4.553, 16.574], [1.894, -1.602, 16.576], [1.894, 1.35, 16.574], [6.413, -11.933, 17.855], [6.412, -8.981, 17.855], [6.412, -6.028, 17.855], [6.413, -3.078, 17.855], [6.412, -0.125, 17.856], [9.654, -11.935, 12.047], [9.654, -8.983, 12.046], [9.654, -6.031, 12.046], [9.654, -3.079, 12.047], [9.654, -0.128, 12.047], [6.413, -11.935, 13.405], [6.414, -8.984, 13.406], [6.413, -6.032, 13.405], [6.413, -3.08, 13.405], [6.413, -0.128, 13.406], [9.654, -10.458, 13.242], [9.654, -7.508, 13.242], [9.654, -4.554, 13.239], [9.654, -1.601, 13.244], [9.654, 1.349, 13.242], [7.672, -10.459, 13.322], [7.672, -7.507, 13.321], [7.672, -4.555, 13.322], [7.672, -1.603, 13.322], [7.672, 1.348, 13.322], [5.155, -10.459, 13.321], [5.155, -7.507, 13.321], [5.155, -4.555, 13.321], [5.155, -1.603, 13.321], [5.155, 1.348, 13.321], [9.654, -11.934, 14.597], [9.654, -8.982, 14.598], [9.654, -6.031, 14.597], [9.654, -3.079, 14.598], [9.654, -0.127, 14.598], [12.895, -11.936, 8.79], [12.895, -8.984, 8.79], [12.895, -6.032, 8.79], [12.895, -3.08, 8.79], [12.895, -0.128, 8.79], [9.654, -11.935, 9.878], [9.654, -8.983, 9.878], [9.654, -6.032, 9.878], [9.653, -3.08, 9.878], [9.653, -0.128, 9.878], [12.895, -10.459, 10.178], [12.895, -7.507, 10.179], [12.894, -4.556, 10.178], [12.894, -1.603, 10.179], [12.894, 1.348, 10.178], [10.942, -10.46, 10.043], [10.942, -7.508, 10.043], [10.942, -4.556, 10.043], [10.942, -1.604, 10.043], [10.942, 1.348, 10.043], [8.368, -10.46, 10.042], [8.367, -7.508, 10.042], [8.368, -4.556, 10.042], [8.367, -1.604, 10.042], [8.368, 1.348, 10.043], [12.896, -11.935, 11.346], [12.896, -8.983, 11.346], [12.896, -6.031, 11.346], [12.895, -3.08, 11.346], [12.895, -0.128, 11.346], [-8.844, -2.654, 29.37], [-6.357, -1.486, 29.365], [-10.338, -0.351, 29.414], [-7.806, -5.15, 29.44], [-11.85, -3.958, 29.438], [-9.321, -8.758, 29.42], [-6.811, -7.622, 29.368], [-10.805, -6.448, 29.365], [-8.346, -11.311, 29.373], [-5.887, -10.107, 29.418], [-7.286, -13.763, 29.419], [-11.314, -12.56, 29.389], [-10.912, -2.132, 31.278], [-8.233, -0.835, 31.26], [-5.501, 0.351, 31.331], [-9.829, -4.552, 31.215], [-7.152, -3.302, 31.33], [-11.423, -8.269, 31.26], [-8.744, -6.973, 31.279], [-6.022, -5.803, 31.329], [-10.364, -10.712, 31.212], [-7.678, -9.46, 31.329], [-9.297, -13.155, 31.212], [-6.594, -11.932, 31.327], [-9.02, -2.707, 33.155], [-6.319, -1.477, 33.155], [-10.1, -0.247, 33.155], [-7.939, -5.166, 33.155], [-11.72, -3.936, 33.155], [-9.56, -8.856, 33.155], [-6.859, -7.626, 33.155], [-10.64, -6.396, 33.155], [-8.48, -11.316, 33.155], [-5.779, -10.086, 33.155], [-7.399, -13.776, 33.155], [-11.18, -12.546, 33.155], [-10.91, -2.092, 35.118], [-8.21, -0.862, 35.118], [-5.509, 0.368, 35.118], [-9.83, -4.551, 35.118], [-7.129, -3.322, 35.118], [-11.45, -8.241, 35.118], [-8.75, -7.011, 35.118], [-6.049, -5.781, 35.118], [-10.37, -10.701, 35.118], [-7.669, -9.471, 35.118], [-9.29, -13.161, 35.118], [-6.589, -11.931, 35.118]]}, "notes_on_the_results": {"warnings": ["The energies of rutile's (110) slabs swing between odd and even numbers of layers. The work to part is 0.90 J/m² on six layers and 0.99 on seven, and thicker slabs weren't tried under this film."], "why_null": "work_to_part_before_sides_relax_J_per_m2, work_to_part_by_PET_MAD_J_per_m2 and given_back_as_sides_relax_J_per_m2 weren't calculated for the slabs that give the work to part. Values of electron_barrier_with_HSE06_edges_eV and barrier_range_over_the_middle_atoms_eV that aren't known to be sound are left out."}, "run_times": ["search of a film's placings with PET-MAD (138 atoms): 134 s on 16 vCPUs (AMD EPYC).", "r²SCAN+rVV10 relaxation of a slab, 5 runs (48 to 138 atoms): 35 to 296 s each on 16 vCPUs (AMD EPYC, Intel Xeon).", "r²SCAN+rVV10 relaxation of a joined cell, 2 runs (228 to 258 atoms): 435 to 1,036 s each on 32 vCPUs (AMD EPYC, Intel Xeon).", "r²SCAN+rVV10 relaxation of a bare slab, 2 runs (180 atoms): 97 to 1,152 s each on 16 vCPUs (AMD EPYC, Intel Xeon).", "r²SCAN+rVV10 relaxation of a bare film in the DFT code, 4 runs (48 atoms): 59 to 119 s each on 16 vCPUs (AMD EPYC).", "r²SCAN+rVV10 relaxation of a bare slab, 2 runs (210 atoms): 91 to 239 s each on 32 vCPUs (AMD EPYC)."]}